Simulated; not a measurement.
{"formula": "CdFe2O4", "space_group": "Fd-3m", "property": "a magnetic insulator's quasiparticle gap, and each spin's band edges", "method": {"name": "spin-polarised G₀W₀, starting from the crystal as relaxed in r²SCAN+U (U = 2.5 eV on Fe)", "program": "VASP 6.6.1", "settings": {"start": "r²SCAN"}, "as_run": ["G₀W₀ from r²SCAN, by VASP, on its structure and magnetic order from r²SCAN+U, with the screening's full dependence on frequency and without spin–orbit coupling or phonons. The d orbitals of Fe are filled as in the ground state, but neither r²SCAN nor G₀W₀ has a U.", "The shifts are those of like states in PBEsol+U, at the edges' k-points and others near them in energy. They are found in a fixed potential, so any reordering of the d orbitals is left out."], "by_quantity": ["band gap, least direct gap: G₀W₀ from r²SCAN", "band gap: G₀W₀ from r²SCAN with spin–orbit coupling"], "spin_orbit_shift_from": {"band gap": "PBEsol+U"}, "in_general": "One step of many-body perturbation theory corrects each spin's band edges, in the ground state's magnetic order. Multiplets and phonons are left out, as is spin–orbit coupling unless named. Against 15 magnets' measured, mostly optical gaps, G₀W₀ from r²SCAN missed by 0.35 eV on average. From HSE06 it was near for Mn²⁺, and otherwise 0.8–1.8 eV too wide. In one more, nearly gapless in r²SCAN, both were far too narrow. VASP calculates every self-energy. Our own scripts extrapolate its results in mesh and basis, carry the basis's effect from state to state by a fit, interpolate between k-points, and add spin–orbit shifts from r²SCAN+U, or else PBEsol+U.", "caveats": ["In tests on several magnets, a second GW code with other pseudopotentials gave gaps up to 0.6 eV wider or narrower, which the stated numerical error doesn't cover."]}, "notes": ["G₀W₀ from r²SCAN, by VASP, on its structure and magnetic order from r²SCAN+U, with the screening's full dependence on frequency and without spin–orbit coupling or phonons. The d orbitals of Fe are filled as in the ground state, but neither r²SCAN nor G₀W₀ has a U."], "caution": "Some of these results are doubtful; see the notes after them.", "values": {"band_gap_by_G₀W₀_from_r²SCAN_in_eV": 2.83, "least_direct_gap_within_one_spin_by_G₀W₀_from_r²SCAN_in_eV": 2.84, "splitting_of_the_conduction_edge_between_the_spins_by_G₀W₀_from_r²SCAN_in_eV": 0, "splitting_of_the_valence_edge_between_the_spins_by_G₀W₀_from_r²SCAN_in_eV": 0, "edges_in_opposite_spins_by_G₀W₀_from_r²SCAN": false, "band_gap_of_the_r²SCAN_run_from_which_G₀W₀_starts_in_eV": 1.48, "margin_from_the_conduction_edge_up_to_the_lowest_empty_d_level_by_G₀W₀_from_r²SCAN_in_eV": 0, "band_gap_by_G₀W₀_from_r²SCAN_with_spin–orbit_coupling_in_eV": 2.83, "splitting_of_the_conduction_edge_between_the_spins_by_G₀W₀_from_r²SCAN_with_spin–orbit_coupling_in_eV": 0, "margin_from_the_conduction_edge_up_to_the_lowest_empty_d_level_by_G₀W₀_from_r²SCAN_with_spin–orbit_coupling_in_eV": 0}, "structure": {"origin_choice": 2, "cell": {"a": 8.733}, "sites": [["Cd", "8a", 0.125, 0.125, 0.125], ["Fe", "16d", 0.5, 0.5, 0.5], ["O", "32e", 0.2673, 0.2673, 0.2673]], "relaxed_in": "r²SCAN+U (U = 2.5 eV on Fe)", "starting_structure": "a calculated one from the Materials Project"}, "notes_on_the_results": {"notes": ["Band gap by G₀W₀: 2.83 eV, direct. That is in the zone of the magnetic cell, which is twice as large as the crystal's primitive cell and folds its bands. Other k-points, in another valley or along a flat band, lie so near an edge in energy that whether the gap is direct is too close to tell.", "By their charge within the atoms' spheres, the states at the top are 52% O p and 33% Fe d, and those at the bottom 81% Fe d. In these runs r²SCAN's own gap is 1.48 eV, and these two states lie 1.55 eV apart in it. The electrons' permittivity ε∞, in the RPA on r²SCAN's orbitals, is 6.3 on the finest mesh. The quasiparticles' weights Z are 0.68 at the top and 0.62 at the bottom.", "Convergence: meshes of 2 and 8 k-points, with the screening and the empty bands cut off at 100 eV, put the two edge states 3.02 eV apart. Extrapolating the mesh changes that by +0.01 eV, and extrapolating the basis by −0.19 eV. These steps are numerical, and only their sum is G₀W₀'s gap. The basis's effect was found on a coarse mesh, in the chemical cell with parallel spins, with cutoffs of up to 340 eV, and carried to these states by a fit on their orbitals. The gap's numerical error is about ±0.17 eV, mostly from the basis.", "With spin–orbit coupling and the spins along c, the gap is 2.83 eV. The shifts are those of like states in PBEsol+U, at the edges' k-points and others near them in energy. They are found in a fixed potential, so any reordering of the d orbitals is left out. Self-consistent r²SCAN+U was tried first, but didn't finish, or didn't reach this state or find its like levels."], "on_the_method": {"caveats": ["Its least direct gap is in the zone of its magnetic cell, which is larger than the crystal's primitive cell and folds its bands, so an indirect gap can appear direct.", "The gap's numerical error is about ±0.17 eV, mostly from the basis."], "uncertainty_of_the_calculation": {"band gap": "0.17 eV"}}}, "run_times": {"this_calculation": ["VASP, G₀W₀@r²SCAN quasiparticle energies with ground states in r²SCAN+U and r²SCAN, 2 runs (100 eV screening cutoff, spin-polarised): 3.0 min (14 atoms, 4 k-points, 448 bands) and 10 min (28 atoms, 2 k-points, 912 bands) on 16 vCPUs (AMD EPYC).", "VASP, G₀W₀@r²SCAN quasiparticle energies with ground states in r²SCAN+U and r²SCAN, 3 runs (spin-polarised): from 17 min (14 atoms, 4 k-points, 1,664 bands, 260 eV screening cutoff) to 51 min (14 atoms, 4 k-points, 2,432 bands, 340 eV screening cutoff) on 32 vCPUs (AMD EPYC), summing to 96 min.", "VASP, r²SCAN+U band energies with and without spin–orbit coupling, including ground states in r²SCAN+U and r²SCAN, with its SCF unconverged (28 atoms, 2 k-points, spin-polarised): 1.8 h on 16 vCPUs (Intel Xeon).", "VASP, PBEsol+U band energies with and without spin–orbit coupling, including ground states in r²SCAN+U, r²SCAN and PBEsol+U (28 atoms, 2 k-points, spin-polarised): 25 min on 16 vCPUs (AMD EPYC).", "Together these used 90 vCPU-hours."]}}